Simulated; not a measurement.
{"formula": "CsNaSb", "space_group": "I4/mmm", "property": "relaxed structure and formation energy", "method": {"name": "r²SCAN+rVV10", "program": "dft"}, "notes": ["A learned potential took the relaxation's first steps, and DFT finished it. No distortion of lower symmetry was looked for, except any that an order of spins or orbitals brings, so the crystal may be unstable against one.", "The hull is built from a list of measured and predicted phases of these elements, in the same method. Most of those were relaxed by a learned potential and then loosely by DFT, which in a few left the potential's cell as it was.", "The formation energy is relative to bcc Cs, bcc Na and rhombohedral Sb.", "Our list of phases has no other structure of this formula, so none was compared.", "With spin–orbit coupling a gap in r²SCAN+rVV10 is usually too narrow, so it needn't be nearer the real one than the gap without."], "caution": "Some of these results are doubtful; see the notes after them.", "values": {"formation_energy_eV_per_atom": -0.539, "energy_above_hull_meV_per_atom": 56, "cohesive_energy_eV_per_atom": 2.11, "band_gap_eV": 0.22, "gap_is_direct": false, "least_direct_gap_eV": 0.31, "density_g_per_cm3": 3.74, "volume_Å3_per_atom": 41.04, "magnetic_order": "none", "formation_energy_with_spin_orbit_eV_per_atom": -0.54, "band_gap_with_spin_orbit_eV": 0.0, "states_at_fermi_level_with_spin_orbit_per_eV_per_atom": 0.013, "dimensions_of_bonding": 3, "is_polar": false, "nearest_neighbours_Å": {"Sb–Sb": 3.03, "Na–Sb": 3.13, "Cs–Sb": 3.7}, "neighbours": {"Cs": "5 Sb (1 at 3.70 and 4 at 4.15 Å), 4 Na at 4.06 Å and 4 Cs at 4.46 Å", "Na": "4 Sb at 3.13 Å, 4 Na at 3.87 Å and 4 Cs at 4.06 Å", "Sb": "1 Sb at 3.03 Å, 4 Na at 3.13 Å and 5 Cs (1 at 3.70 and 4 at 4.15 Å)"}, "lowest_mixture_of_other_formulas": [{"formula": "Na3Sb", "space_group": "P6_3/mmc", "share_of_atoms": 0.444, "formation_energy_eV_per_atom": -0.56, "structure_is_from": "the Materials Project"}, {"formula": "Cs5Sb4", "space_group": "C2/m", "share_of_atoms": 0.333, "formation_energy_eV_per_atom": -0.626, "structure_is_by_analogy": true}, {"formula": "Cs2Sb", "space_group": "Pnma", "share_of_atoms": 0.222, "formation_energy_eV_per_atom": -0.616, "structure_is_from": "the Materials Project"}], "energy_above_that_mixture_meV_per_atom": 56}, "structure": {"cell": {"a": 5.474, "c": 16.432}, "sites": [["Cs", "4e", 0, 0, 0.1827], ["Na", "4c", 0, 0.5, 0], ["Sb", "4e", 0, 0, 0.4077]], "relaxed_in": "r²SCAN+rVV10", "before_relaxation": {"source": "a calculated one from the Alexandria database", "space_group": "I4/mmm", "cell": {"a": 5.568, "c": 16.694}, "sites": [["Cs", "4e", 0, 0, 0.181], ["Na", "4c", 0, 0.5, 0], ["Sb", "4e", 0, 0, 0.4077]]}}, "notes_on_the_results": {"notes": ["The values with spin–orbit coupling rest on a further run, with no atom moved. All the others leave it out. The states at the Fermi level that it has with the coupling are averaged over about 0.1 eV, and the mesh of k-points doesn't resolve so few.", "With a gap as narrow as this crystal's, r²SCAN+rVV10 can put the wrong valley lowest, as it does in Ge.", "The relaxed crystal is itself among the listed phases, one from Alexandria.", "No moments survive from a start with parallel spins.", "The band gap is indirect, from Γ to a point near k = (0, 0, 0.51). At their nearest, the two edges' k-points lie 0.19 Å⁻¹ apart. The least direct gap lies at a point near k = (0, 0, 0.4). Here k is in the reciprocal axes of the conventional cell.", "With spin–orbit coupling any gap is at most 0.03 eV.", "In r²SCAN+rVV10, a gap as narrow as this crystal's is often half the real one, or less."], "on_the_method": {"known_error": "On compounds with a large volume per atom in our tests, it missed measured formation enthalpies by 0.06 eV per atom and volumes by 1.7% on average. Its competing phases and elements may have used any of our builds. Put on one zero, their energies agreed within 0.13 meV per atom in nine of ten, but about one magnetic run in fifty ended in another state."}}, "run_times": {"relaxation_and_ground_state": ["The learned potential PET-MAD, first guess at the structure, which DFT may not use (6 atoms): 19 s on 4 vCPUs (Intel Xeon).", "r²SCAN+rVV10 single point, 2 runs (6 atoms): 8 s (75 k-points) and 9 s (32 k-points, spin-polarised) on 4 vCPUs (Intel Xeon).", "r²SCAN+rVV10 relaxation, 2 runs (6 atoms): 10 s (147 k-points, 2 steps) and 18 s (72 k-points, 6 steps) on 4 vCPUs (Intel Xeon).", "r²SCAN+rVV10 single point with band energies, 2 runs (6 atoms, 100 k-points): 10 s (bands at 10 k-points) and 13 s (bands at 61 k-points) on 4 vCPUs (Intel Xeon).", "r²SCAN+rVV10+SOC single point with band energies (6 atoms, 75 k-points, bands at 12 k-points): 9 s on 16 vCPUs (Intel Xeon).", "r²SCAN+rVV10+SOC single point with density of states (6 atoms, 72 k-points, 576-point k-mesh for the density of states): 21 s on 16 vCPUs (Intel Xeon).", "Together these used 14 vCPU-minutes."]}}